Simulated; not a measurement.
{"formula": "NiRh2Ir9", "space_group": "P4/mmm", "property": "Mössbauer parameters", "of": {"nucleus": "193Ir"}, "method": {"name": "r²SCAN", "program": "dft", "known_error": "These runs use the DFT code's usual PAW data, as the ground state did."}, "notes": ["The hyperfine field rests on the calculated magnetic order, leaves out its orbital and dipolar parts, which can be as large, and isn't given as a value. It has hardly been tested at this nucleus, and may be several times off.", "Spin–orbit coupling is left out, which can move the gradients at and beside Ir. In our tests it moved some heavy elements' by next to nothing, and Bi's in Bi₂Se₃ by over half.", "The gradients are those of the magnetic state, whose order, uneven filling of the orbitals or slight distortion can give a site a gradient or an asymmetry that the structure's symmetry forbids.", "The line was fitted to shifts from −2.26 to +0.26 mm/s, so one outside that range may be further off.", "The remaining notes are on the crystal's structure and ground state.", "r²SCAN can give a metal moments that are too large, or that the real one lacks, and can choose the wrong order."], "caution": "Some of these results are doubtful; see the notes after them.", "structure": {"cell": {"a": 3.821, "c": 11.417}, "sites": [["Ni", "1a", 0, 0, 0], ["Rh", "2g", 0, 0, 0.331], ["Ir", "1c", 0.5, 0.5, 0], ["Ir", "2e", 0, 0.5, 0.5], ["Ir", "2h", 0.5, 0.5, 0.3326], ["Ir", "4i", 0, 0.5, 0.1639]], "relaxed_in": "r²SCAN", "starting_structure": "a calculated one from the Alexandria database"}, "values": {"sites": {"Ir1": {"isomer_shift_mm_per_s": 0.32, "quadrupole_splitting_mm_per_s": -1.04, "Vzz_1e21_V_per_m2": -6.74, "asymmetry": 0, "Vzz_axis": "along c", "contact_hyperfine_field_T": null}, "Ir2": {"isomer_shift_mm_per_s": 0.28, "quadrupole_splitting_mm_per_s": -0.36, "Vzz_1e21_V_per_m2": -2.27, "asymmetry": 0.31, "Vzz_axis": "at right angles to c", "contact_hyperfine_field_T": null}, "Ir3": {"isomer_shift_mm_per_s": 0.26, "quadrupole_splitting_mm_per_s": -0.25, "Vzz_1e21_V_per_m2": -1.63, "asymmetry": 0, "Vzz_axis": "along c", "contact_hyperfine_field_T": null}, "Ir4": {"isomer_shift_mm_per_s": 0.25, "quadrupole_splitting_mm_per_s": -0.71, "Vzz_1e21_V_per_m2": -4.63, "asymmetry": 0.03, "Vzz_axis": "at right angles to c", "contact_hyperfine_field_T": null}}, "mean_isomer_shift_mm_per_s": 0.27}, "ground_state": {"method": "r²SCAN", "program": "dft", "energy_above_hull_meV_per_atom": 40, "magnetic_order": "ferromagnetic", "kind_of_order_is_decided_in_this_method": false}, "notes_on_the_results": {"notes": ["The parameters are for atoms at rest. Velocities are for the γ ray of 73 keV. The splitting has the sign of eQVzz, for the ground level's tabulated quadrupole moment Q of +751 mb (Stone, IAEA, INDC(NDS)-0833, 2021). A site's number counts its element's sites in the structure's order.", "At Ir1 the calculation gives a contact hyperfine field of −8.5 T, counted as positive along the crystal's net spin moment.", "At Ir2, a coarser mesh of k-points changes the quadrupole splitting by 0.02 mm/s.", "At Ir2 the calculation gives a contact hyperfine field of −4.0 T, counted as positive along the crystal's net spin moment.", "At Ir3, a coarser mesh of k-points changes the quadrupole splitting by 0.01 mm/s.", "At Ir3 the calculation gives a contact hyperfine field of −5.3 T, counted as positive along the crystal's net spin moment.", "At Ir4 the calculation gives a contact hyperfine field of −15.5 T, counted as positive along the crystal's net spin moment.", "By Löwdin's projections in the DFT code, Ir1's d orbitals hold 7.89 electrons, and dxy + dx²−y² − (dxz + dyz)/2 − dz² is +0.07, with z along the axis of Vzz; Ir2's d orbitals hold 7.85 electrons, and dxy + dx²−y² − (dxz + dyz)/2 − dz² is +0.02, with z along the axis of Vzz; Ir4's d orbitals hold 7.89 electrons, and dxy + dx²−y² − (dxz + dyz)/2 − dz² is +0.05, with z along the axis of Vzz. These counts move charge from anions to cations, so they compare only between sites with like neighbours, and to about 0.03 electron. A positive imbalance makes Vzz more positive, but uneven p orbitals, which aren't counted, often outweigh it.", "The isomer shift is against Ir metal, from the density at the nucleus by a straight line that is fitted to the measured shifts of 7 sites. So few sites make the known error itself unsure, and five of them are complex ions, which we calculated in salts of our own choice.", "The remaining notes are on the crystal's structure and ground state.", "The magnetic order is undecided, since the lowest states are too close to rank with confidence."]}, "run_times": {"this_property": ["r²SCAN single point with electric field gradients (12 atoms, 1,152 k-points, spin-polarised): 37 s on 16 vCPUs (Intel Xeon).", "r²SCAN single point with electric field gradients on a coarser k-mesh as a check (12 atoms, 486 k-points, spin-polarised): 2.8 min on 4 vCPUs (Intel Xeon).", "r²SCAN single point (12 atoms, 648 k-points, spin-polarised): 87 s on 16 vCPUs (Intel Xeon).", "Together these used 44 vCPU-minutes."]}}